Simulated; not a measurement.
{"formula": "Na2PbMnCl6", "space_group": "R3", "property": "altermagnetism and spin splitting", "method": {"name": "r²SCAN+U+rVV10 (U = 1.7 eV on Mn)", "program": "dft", "known_error": "Its classing of a given order agreed with a second analysis for all 137 antiferromagnets in our tests, so it is as sure as the calculated order and structure."}, "notes": ["These values belong to the calculated collinear order, which may well not be the real one, and another order would have others.", "The values leave out spin–orbit coupling.", "The remaining notes are on the crystal's structure and ground state.", "In our tests on five chlorides and bromides, the gap in r²SCAN with a U was up to 1.5 eV too narrow.", "With spin–orbit coupling a gap in r²SCAN+U+rVV10 is usually too narrow, so it needn't be nearer the real one than the gap without.", "r²SCAN+U+rVV10 can choose the wrong magnetic order, or give one to a crystal that really has none."], "values": {"is_altermagnet": false, "largest_spin_moment_within_a_sphere_μB": 4.49}, "structure": {"cell": {"a": 6.873, "c": 18.531}, "sites": [["Na", "3a", 0, 0, 0], ["Na", "3a", 0, 0, 0.4915], ["Pb", "3a", 0, 0, 0.1972], ["Mn", "3a", 0, 0, 0.6908], ["Cl", "9b", 0.0069, 0.362, 0.4266], ["Cl", "9b", 0.0388, 0.6575, 0.268]], "relaxed_in": "r²SCAN+U+rVV10 (U = 1.7 eV on Mn)", "starting_structure": "a calculated one from the Alexandria database"}, "ground_state": {"method": "r²SCAN+U+rVV10", "program": "dft", "energy_above_hull_meV_per_atom": 39, "magnetic_order": "antiferromagnetic"}, "notes_on_the_results": {"notes": ["In the calculated order, spins are opposed in 2/3 of the Mn–Mn pairs at 6.87 Å and in 1/3 at 7.34 Å. The real crystal's pattern can be another.", "It isn't an altermagnet, since a translation takes one spin's atoms to the other's, which makes the two spins' bands the same at every k-point. None of the orders that were searched is one."]}}